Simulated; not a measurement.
{"formula": "Ca4CuAg", "space_group": "C2/c", "property": "relaxed structure and formation energy", "method": {"name": "r²SCAN", "program": "dft", "known_error": "On alloys and other crystals with few anions or none in our tests, it missed measured formation enthalpies by 0.05 eV per atom and volumes by 1.5% on average. Its competing phases and elements may have used any of our builds. Put on one zero, their energies agreed within 0.13 meV per atom in nine of ten, but about one magnetic run in fifty ended in another state."}, "notes": ["A learned potential took the relaxation's first steps, and DFT finished it. No distortion of lower symmetry was looked for, except any that an order of spins or orbitals brings, so the crystal may be unstable against one.", "The hull is built from a list of measured and predicted phases of these elements, in the same method. Most of those were relaxed by a learned potential and then loosely by DFT, which in a few left the potential's cell as it was.", "In our tests the cohesive energies of 22 transition metals missed by 0.4 eV per atom on average, and a compound carries its elements' errors in proportion.", "The states at the Fermi level are averaged over about 0.1 eV.", "A label such as Ca1 counts that element's sites, in the structure's order.", "The formation energy is relative to fcc Ca, fcc Cu and fcc Ag.", "Our list of phases has no other structure of this formula, so none was compared."], "values": {"formation_energy_eV_per_atom": -0.108, "energy_above_hull_meV_per_atom": 50, "cohesive_energy_eV_per_atom": 2.62, "band_gap_eV": 0.0, "states_at_fermi_level_per_eV_per_atom": 0.7, "unenhanced_sommerfeld_coefficient_mJ_per_K2_per_mol_of_atoms": 1.64, "density_g_per_cm3": 3.0, "volume_Å3_per_atom": 30.65, "magnetic_order": "none", "dimensions_of_bonding": 3, "is_polar": false, "nearest_neighbours_Å": {"Ca–Cu": 2.98, "Ca–Ag": 3.1}, "neighbours": {"Ca1": "2 Cu at 3.15 and 3.16 Å, 2 Ag at 3.16 and 3.24 Å and 8 Ca at 3.58 to 4.03 Å", "Ca2": "2 Cu at 2.98 and 3.02 Å, 2 Ag at 3.10 and 3.27 Å and 9 Ca at 3.58 to 4.03 Å", "Cu": "8 Ca at 2.98 to 3.16 Å and 2 Cu at 3.38 Å", "Ag": "8 Ca at 3.10 to 3.27 Å"}, "lowest_mixture_of_other_formulas": [{"formula": "Ca2Cu", "space_group": "Pnma", "share_of_atoms": 0.5, "formation_energy_eV_per_atom": -0.084, "structure_is_from": "the Materials Project"}, {"formula": "Ca5Ag3", "space_group": "I4/mcm", "share_of_atoms": 0.333, "formation_energy_eV_per_atom": -0.257, "structure_is_from": "the Materials Project"}, {"formula": "Ca3Ag", "space_group": "Pnma", "share_of_atoms": 0.167, "formation_energy_eV_per_atom": -0.178, "structure_is_by_analogy": true}], "energy_above_that_mixture_meV_per_atom": 50}, "structure": {"cell": {"a": 9.465, "b": 13.861, "c": 6.764, "beta": 124}, "sites": [["Ca", "8f", 0.1242, 0.1792, 0.0971], ["Ca", "8f", 0.2024, 0.4399, 0.2713], ["Cu", "4e", 0, 0.0005, 0.25], ["Ag", "4e", 0, 0.6346, 0.25]], "relaxed_in": "r²SCAN", "before_relaxation": {"source": "a calculated one from the Alexandria database", "space_group": "C2/c", "cell": {"a": 9.532, "b": 13.919, "c": 6.755, "beta": 123.59}, "sites": [["Ca", "8f", 0.1231, 0.1786, 0.0949], ["Ca", "8f", 0.2026, 0.4393, 0.273], ["Cu", "4e", 0, 0.0014, 0.25], ["Ag", "4e", 0, 0.634, 0.25]]}}, "notes_on_the_results": {"notes": ["No lower state came from starting with parallel or opposed spins. The first, coarse run had moments, which died in the relaxation."]}, "run_times": {"relaxation_and_ground_state": ["The learned potential PET-MAD, first guess at the structure, which DFT may not use (12 atoms): 14 s on 4 vCPUs (AMD EPYC).", "r²SCAN single point, 2 runs (12 atoms): 17 s (90 k-points, light settings) and 45 s (36 k-points, spin-polarised) on 4 vCPUs (AMD EPYC).", "r²SCAN single point, 10 runs (12 atoms): from 13 s to 47 s (both of those: 90 k-points, spin-polarised, light settings) on 16 vCPUs (AMD EPYC), summing to 3.8 min.", "r²SCAN relaxation (12 atoms, 120 k-points, spin-polarised, 5 steps): 41 s on 16 vCPUs (AMD EPYC).", "r²SCAN single point with band energies (12 atoms, 120 k-points, bands at 200 k-points): 25 s on 16 vCPUs (AMD EPYC).", "Together these used 84 vCPU-minutes."]}}